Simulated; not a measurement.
{"formula": "LaAu9Zn3", "space_group": "C2/m", "property": "relaxed structure and formation energy", "method": {"name": "r²SCAN", "program": "dft", "known_error": "On alloys and other crystals with few anions or none in our tests, it missed measured formation enthalpies by 0.05 eV per atom and volumes by 1.5% on average. Its competing phases and elements may have used any of our builds. Put on one zero, their energies agreed within 0.13 meV per atom in nine of ten, but about one magnetic run in fifty ended in another state."}, "notes": ["A learned potential took the relaxation's first steps, and DFT finished it. No distortion of lower symmetry was looked for, except any that an order of spins or orbitals brings, so the crystal may be unstable against one.", "The values with spin–orbit coupling rest on a further run, with no atom moved. All the others leave it out.", "The hull is built from a list of measured and predicted phases of these elements, in the same method. Most of those were relaxed by a learned potential and then loosely by DFT, which in a few left the potential's cell as it was.", "In our tests the cohesive energies of 22 transition metals missed by 0.4 eV per atom on average, and a compound carries its elements' errors in proportion.", "The states at the Fermi level are averaged over about 0.1 eV.", "A label such as Au1 counts that element's sites, in the structure's order.", "The formation energy is relative to double hcp La, fcc Au and hcp Zn.", "Our list of phases has no other structure of this formula, so none was compared."], "structure": {"cell": {"a": 5.346, "b": 13.407, "c": 6.94, "beta": 108.33}, "sites": [["La", "2a", 0, 0, 0], ["Au", "2c", 0, 0, 0.5], ["Au", "8j", 0.0793, 0.3907, 0.215], ["Au", "8j", 0.1358, 0.178, 0.3315], ["Zn", "2d", 0, 0.5, 0.5], ["Zn", "4e", 0.25, 0.25, 0]], "relaxed_in": "r²SCAN", "before_relaxation": {"source": "a calculated one from the Alexandria database", "space_group": "C2/m", "cell": {"a": 5.407, "b": 13.536, "c": 7.011, "beta": 108.48}, "sites": [["La", "2a", 0, 0, 0], ["Au", "2c", 0, 0, 0.5], ["Au", "8j", 0.0812, 0.3911, 0.2142], ["Au", "8j", 0.1392, 0.1775, 0.3327], ["Zn", "2d", 0, 0.5, 0.5], ["Zn", "4e", 0.25, 0.25, 0]]}}, "values": {"formation_energy_eV_per_atom": -0.375, "energy_above_hull_meV_per_atom": 0, "cohesive_energy_eV_per_atom": 3.39, "band_gap_eV": 0.0, "states_at_fermi_level_per_eV_per_atom": 0.33, "unenhanced_sommerfeld_coefficient_mJ_per_K2_per_mol_of_atoms": 0.77, "density_g_per_cm3": 14.83, "volume_Å3_per_atom": 18.16, "magnetic_order": "none", "formation_energy_with_spin_orbit_eV_per_atom": -0.379, "band_gap_with_spin_orbit_eV": 0.0, "states_at_fermi_level_with_spin_orbit_per_eV_per_atom": 0.34, "dimensions_of_bonding": 3, "is_polar": false, "nearest_neighbours_Å": {"Au–Zn": 2.6, "Zn–Zn": 2.67, "La–Au": 3.23}, "neighbours": {"La": "14 Au at 3.23 to 3.47 Å and 6 Zn (4 at 3.61 and 2 at 3.65 Å)", "Au1": "2 Zn at 2.67 Å, 8 Au (4 at 2.85 and 4 at 2.88 Å) and 2 La at 3.47 Å [icosahedron]", "Au2": "3 Zn (1 at 2.60, 1 at 2.69 and 1 at 2.73 Å), 7 Au at 2.83 to 3.17 Å and 2 La at 3.33 and 3.40 Å [distorted icosahedron]", "Au3": "3 Zn (2 at 2.74 and 1 at 3.07 Å), 9 Au at 2.85 to 3.30 Å and 1 La at 3.23 Å", "Zn1": "10 Au (4 at 2.60, 2 at 2.67 and 4 at 3.07 Å) and 2 La at 3.65 Å [distorted icosahedron]", "Zn2": "2 Zn at 2.67 Å, 8 Au (2 at 2.69, 2 at 2.73 and 4 at 2.74 Å) and 2 La at 3.61 Å [icosahedron]"}, "lowest_mixture_of_other_formulas": [{"formula": "Au5Zn3", "space_group": "Ibam", "share_of_atoms": 0.56, "formation_energy_eV_per_atom": -0.192, "structure_is_from": "the Materials Project"}, {"formula": "La14Au51", "space_group": "P-6", "share_of_atoms": 0.357, "formation_energy_eV_per_atom": -0.712, "structure_is_from": "the Materials Project"}, {"formula": "Au3Zn", "space_group": "Cmce", "share_of_atoms": 0.082, "formation_energy_eV_per_atom": -0.149, "structure_is_from": "the Materials Project"}], "energy_above_that_mixture_meV_per_atom": -1}, "notes_on_the_results": {"notes": ["The relaxed crystal is itself among the listed phases, one from Alexandria.", "No lower state came from starting with parallel spins."]}, "run_times": {"relaxation_and_ground_state": ["The learned potential PET-MAD, first guess at the structure, which DFT may not use (13 atoms): 15 s on 4 vCPUs (AMD EPYC).", "r²SCAN single point, 2 runs (13 atoms): 21 s (40 k-points, spin-polarised) and 21 s (160 k-points, light settings) on 4 vCPUs (AMD EPYC).", "r²SCAN single point, 3 runs (13 atoms): from 13 s (160 k-points, spin-polarised, light settings) to 22 s (420 k-points) on 16 vCPUs (AMD EPYC), summing to 48 s.", "r²SCAN relaxation, 2 runs (13 atoms, 5 steps): 23 s (192 k-points) and 30 s (420 k-points) on 16 vCPUs (AMD EPYC).", "r²SCAN single point with band energies (13 atoms, 240 k-points, bands at 294 k-points): 25 s on 16 vCPUs (AMD EPYC).", "r²SCAN single point with density of states (13 atoms, 81 k-points, 648-point k-mesh for the density of states): 18 s on 16 vCPUs (AMD EPYC).", "r²SCAN+SOC single point with density of states (13 atoms, 81 k-points, 648-point k-mesh for the density of states): 58 s on 16 vCPUs (AMD EPYC).", "Together these used 58 vCPU-minutes."]}}